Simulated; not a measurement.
{"material": "amorphous Al₇₄Si₂₁Sc₅ oxynitride with 14% N", "family": "amorphous high-κ oxides", "design": {"base": "Al", "second": "Sc", "second_percent": 5, "third": "Si", "third_percent": 21, "fourth": null, "fourth_percent": 0, "nitrogen": 14}, "nominal_atomic_percent": {"Al": 29.6, "N": 8.4, "O": 51.6, "Sc": 2.0, "Si": 8.4}, "method": "One cell of this glass, which learned potentials quenched from the melt and DFT then relaxed. One cell's values scatter about the glass's. Springs kept the hot anions from pairing. So fast a quench leaves more disorder than a real glass has, and the composition may really crystallise or unmix. VASP then calculated the cells in r²SCAN+rVV10 at one k-point, without spin. A cell counts as relaxed if no force is over 0.15 eV/Å. A learned potential proposes how the ions follow a strain or a field, and directions in which it slides are pinned. That can leave one cell's modulus a fifth too high. The moduli are Voigt's averages, an upper bound. Neighbours are counted within 1.32 times the cation's usual distance to its three nearest anions, and their means are over the cations. The mean bond length averages each kind of bond's median. The formation energy is from the elements' crystals and molecules, whose runs had their own cutoff and k-meshes, with no correction. The electrons' responses are plain r²SCAN's. The spectrum is of independent electrons on a finer mesh, with the empty bands raised by HSE06's shift. Tauc's line is fitted where α is 30,000 to 200,000 per cm, and no gap is given where it ends well below the cells' lowest transitions. The index is at 633 nm, from ε∞ in a finite field, with that spectrum's dispersion.", "check_against_measurements": {"summary": "Against measurements on dense films and bulk glasses of oxides and oxynitrides, this method's mean error, and its root-mean-square error in a change, were: density 1% low and 5% (45 cases); Young's modulus 18% low and 21% (29 cases); index 1% high and 3% (34 cases); dielectric constant κ 3% low and 37% (76 cases); Tauc gap 13% low and 23% (31 cases, and 1 with no value). Over amorphous materials of all sorts, they were 1% high and 2% for 50 bond lengths, and 1% high and 13% for 53 coordination numbers. No formation energy or thermal conductivity was compared.", "properties": {"density": {"bar": "met", "least_change_taken_as_resolved": "12%"}, "Young's modulus": {"bar": "missed, with an error in a change of 21% (23% among films), against a bar of 11% and 64% for predicting no change", "least_change_taken_as_resolved": "26%"}, "refractive index": {"bar": "missed, with an error in a change of 4.1% among films, against a bar of 3.5% and 19% for predicting no change", "least_change_taken_as_resolved": "7%"}, "dielectric constant κ": {"bar": "missed, with an error in a change of 37% (45% among films), against a bar of 15% and 90% for predicting no change", "least_change_taken_as_resolved": "57%"}, "Tauc gap": {"bar": "missed, with an error in a change of 23%, against a bar of 9% and 39% for predicting no change", "least_change_taken_as_resolved": "26%"}, "mean bond length": {"bar": "missed, with an error in a change of 2.7% among films, against a bar of 2% and 22% for predicting no change", "least_change_taken_as_resolved": "4%"}, "mean coordination number": {"bar": "missed, with an error in a change of 13% (15% among films), against a bar of 10% and 69% for predicting no change", "least_change_taken_as_resolved": "17%"}}}, "atoms_in_the_cell": {"Al": 30, "N": 8, "O": 52, "Sc": 2, "Si": 8}, "density_g_per_cm3": 3.134, "youngs_modulus_gpa": 158.151, "mean_coordination": 4.55, "mean_bond_length_angstrom": 1.817, "formation_energy_ev_per_atom": -2.913, "static_dielectric_constant": 8.93, "refractive_index": 1.734, "tauc_gap_ev": 5.537, "bulk_modulus_gpa": 108.872, "shear_modulus_gpa": 62.863, "electronic_dielectric_constant": 2.955, "hse06_gap_between_levels_at_gamma_ev": 4.638, "failures": [], "structure_from_the_learned_potential": {"cubic_cell_side_angstrom": 10.321, "positions_angstrom": {"Al": [[1.311, 1.433, 9.502], [2.296, 9.071, 0.584], [9.094, 1.004, 7.72], [9.645, 10.041, 0.216], [0.673, 0.142, 3.081], [0.818, 3.282, 6.999], [7.974, 0.6, 2.854], [6.585, 5.721, 0.563], [1.289, 4.732, 9.57], [3.272, 0.236, 8.335], [5.295, 2.043, 3.51], [0.965, 9.091, 8.042], [3.997, 2.792, 6.528], [3.473, 9.563, 3.074], [8.441, 7.947, 9.041], [7.549, 6.97, 6.443], [5.217, 6.41, 3.345], [9.177, 5.845, 0.972], [7.677, 8.157, 1.447], [6.346, 9.669, 7.683], [4.354, 1.167, 0.643], [7.67, 3.845, 3.027], [9.077, 2.186, 4.936], [0.818, 7.23, 2.365], [9.58, 3.127, 9.851], [1.54, 8.292, 5.014], [3.411, 6.251, 0.711], [3.312, 3.911, 1.905], [4.846, 6.283, 6.18], [1.923, 2.195, 4.238]], "N": [[2.576, 8.848, 9.01], [0.953, 3.139, 8.783], [5.031, 3.032, 5.023], [7.344, 0.767, 8.002], [8.229, 0.513, 4.68], [1.931, 3.713, 3.152], [6.351, 5.176, 6.709], [3.789, 1.013, 6.756]], "O": [[4.902, 9.521, 8.683], [9.403, 7.508, 1.814], [4.82, 0.358, 4.037], [0.198, 9.324, 4.509], [2.666, 4.641, 0.376], [2.016, 7.256, 0.985], [6.403, 4.922, 3.797], [4.301, 2.433, 2.009], [9.636, 9.83, 6.895], [7.926, 6.699, 10.212], [7.81, 4.714, 1.481], [3.158, 1.435, 9.687], [5.578, 9.506, 6.08], [6.439, 6.898, 1.929], [7.114, 9.442, 2.529], [1.356, 6.829, 4.059], [9.501, 0.276, 2.011], [4.224, 7.257, 7.421], [7.146, 8.087, 7.816], [1.113, 0.067, 0.432], [9.704, 2.32, 6.62], [9.122, 6.625, 7.451], [4.482, 7.208, 10.084], [4.245, 5.447, 2.083], [9.884, 4.926, 9.987], [0.21, 2.867, 1.099], [3.026, 9.23, 5.099], [0.264, 5.416, 2.065], [7.752, 3.37, 5.072], [3.986, 4.427, 7.382], [4.605, 8.142, 3.323], [2.205, 3.046, 5.813], [5.675, 2.819, 8.05], [8.032, 9.207, 0.054], [9.402, 3.546, 3.384], [6.126, 7.079, 5.167], [9.697, 1.199, 9.439], [5.917, 1.433, 10.307], [6.967, 2.14, 2.793], [10.062, 8.659, 9.225], [1.443, 0.489, 7.958], [0.652, 5.027, 6.311], [0.304, 1.584, 4.22], [1.642, 8.951, 2.568], [1.366, 6.119, 8.532], [1.055, 7.783, 6.663], [3.935, 5.832, 4.759], [3.769, 9.928, 1.313], [2.413, 0.788, 3.349], [7.895, 3.038, 9.405], [8.259, 8.194, 5.267], [5.705, 4.978, 9.578]], "Sc": [[6.351, 8.899, 4.289], [2.135, 5.108, 4.767]], "Si": [[4.054, 8.072, 8.784], [0.371, 3.811, 2.395], [9.123, 9.575, 5.36], [0.404, 6.347, 7.283], [6.746, 1.954, 9.025], [6.328, 4.095, 5.278], [5.492, 4.438, 8.091], [4.221, 10.269, 5.605]]}}, "structure_relaxed_by_dft": {"cubic_cell_side_angstrom": 10.309, "positions_angstrom": {"Al": [[1.302, 1.435, 9.501], [2.288, 9.054, 0.584], [9.089, 1.005, 7.711], [9.626, 10.031, 0.218], [0.676, 0.138, 3.069], [0.813, 3.278, 6.991], [7.96, 0.602, 2.848], [6.573, 5.711, 0.572], [1.294, 4.735, 9.557], [3.259, 0.237, 8.328], [5.291, 2.04, 3.507], [0.952, 9.085, 8.021], [3.993, 2.787, 6.533], [3.473, 9.545, 3.062], [8.429, 7.936, 9.026], [7.545, 6.956, 6.431], [5.22, 6.405, 3.345], [9.164, 5.843, 0.97], [7.66, 8.152, 1.439], [6.332, 9.656, 7.674], [4.353, 1.157, 0.638], [7.666, 3.846, 3.029], [9.065, 2.187, 4.928], [0.821, 7.211, 2.361], [9.566, 3.134, 9.834], [1.545, 8.273, 4.996], [3.416, 6.237, 0.704], [3.319, 3.899, 1.9], [4.847, 6.295, 6.171], [1.922, 2.179, 4.234]], "N": [[2.563, 8.838, 8.998], [0.95, 3.14, 8.776], [5.016, 3.031, 5.022], [7.334, 0.776, 7.974], [8.217, 0.504, 4.674], [1.936, 3.703, 3.147], [6.334, 5.172, 6.711], [3.784, 1.008, 6.75]], "O": [[4.893, 9.518, 8.678], [9.392, 7.505, 1.812], [4.817, 0.359, 4.033], [0.207, 9.312, 4.498], [2.667, 4.628, 0.374], [2.016, 7.238, 0.976], [6.395, 4.915, 3.794], [4.301, 2.42, 2.003], [9.63, 9.814, 6.891], [7.907, 6.697, 10.203], [7.806, 4.712, 1.484], [3.149, 1.435, 9.683], [5.577, 9.483, 6.071], [6.434, 6.894, 1.937], [7.094, 9.44, 2.516], [1.367, 6.803, 4.05], [9.485, 0.266, 2.009], [4.222, 7.265, 7.41], [7.141, 8.081, 7.798], [1.108, 0.065, 0.437], [9.691, 2.314, 6.613], [9.106, 6.611, 7.45], [4.484, 7.211, 10.079], [4.25, 5.437, 2.078], [9.878, 4.932, 9.975], [0.192, 2.863, 1.099], [3.026, 9.21, 5.092], [0.26, 5.412, 2.067], [7.742, 3.37, 5.076], [3.962, 4.424, 7.377], [4.599, 8.135, 3.327], [2.193, 3.039, 5.804], [5.648, 2.817, 8.048], [8.013, 9.201, 0.044], [9.395, 3.551, 3.4], [6.133, 7.067, 5.147], [9.68, 1.201, 9.429], [5.917, 1.43, 10.294], [6.963, 2.14, 2.795], [10.048, 8.646, 9.214], [1.434, 0.492, 7.957], [0.65, 5.02, 6.305], [0.299, 1.581, 4.202], [1.65, 8.932, 2.562], [1.375, 6.122, 8.523], [1.046, 7.773, 6.646], [3.938, 5.836, 4.752], [3.77, 9.907, 1.301], [2.416, 0.779, 3.34], [7.884, 3.048, 9.386], [8.266, 8.175, 5.26], [5.684, 4.975, 9.577]], "Sc": [[6.35, 8.885, 4.28], [2.152, 5.087, 4.779]], "Si": [[4.042, 8.07, 8.779], [0.373, 3.806, 2.398], [9.12, 9.561, 5.351], [0.403, 6.341, 7.277], [6.738, 1.957, 9.007], [6.317, 4.09, 5.281], [5.471, 4.438, 8.087], [4.219, 10.254, 5.599]]}}, "run_times": ["melt and quench on the learned potential PET-MAD-S 1.6 (with VASP's single points, to correct its pressure), 6 runs (95 to 105 atoms): 3,509 to 6,999 s each on 4 vCPUs (AMD EPYC, Intel Xeon).", "r²SCAN+rVV10 relaxation in VASP, 6 runs (95 to 105 atoms): 156 to 307 s each on 16 vCPUs (AMD EPYC, Intel Xeon).", "r²SCAN response to a field in VASP, 4 runs (100 to 105 atoms): 523 to 1,271 s each on 16 vCPUs (AMD EPYC, Intel Xeon).", "r²SCAN+rVV10 force constants in VASP, 4 runs (100 to 105 atoms): 358 to 584 s each on 16 vCPUs (AMD EPYC, Intel Xeon).", "r²SCAN+rVV10 elastic constants in VASP, 6 runs (95 to 105 atoms): 557 to 1,010 s each on 16 vCPUs (AMD EPYC, Intel Xeon).", "HSE06 levels in VASP, 4 runs (100 to 105 atoms): 58 to 141 s each on 16 vCPUs (AMD EPYC, Intel Xeon).", "r²SCAN optical spectrum in VASP, 4 runs (100 to 105 atoms): 397 to 667 s each on 16 vCPUs (AMD EPYC)."]}